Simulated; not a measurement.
{"formula": "Ba2P2S6", "space_group": "P2_1/c", "property": "point defect", "of": {"defect": "P vacancy"}, "method": {"name": "r²SCAN+rVV10 supercell at one k-point, searched from several starting structures in PBEsol, corrected for its size, and set against HSE06's band edges", "program": "VASP 6.6.1, with our DFT code for the band edges and the permittivity, and pydefect 0.10.1 for the correction", "known_error": "This sort of defect wasn't checked systematically, but donors' levels deeper than 0.1 eV were 0.4 eV from measured ones on average, and anion vacancies' 0.6 eV; formation energies were 0.5 eV off for Schottky and Frenkel pairs, nearly all in halides, and a like calculation of neutral oxygen vacancies was 0.8 eV off."}, "notes": ["Charges from +3 to −3 were calculated, in a supercell of 60 atoms whose images lie 10.1 Å apart. There, at one mean-value k-point, away from Γ, VASP relaxed 22 defect structures with PBEsol, and then, with r²SCAN+rVV10, the best at each charge that the defect held. A relaxation stops, often at its first step in the second functional, once it is predicted to gain under 4 meV more in the first or 8 meV in the second, and that gain is counted. One that runs out of steps may have up to 50 meV left. The size correction (after Kumagai and Oba) uses a static permittivity of 8.2 to 9.1 by axis.", "The remaining notes are on the crystal's structure and ground state.", "The gap in r²SCAN+rVV10 is typically 20 to 30% too narrow, by our tests."], "caution": "Some of these results are doubtful; see the notes after them.", "structure": {"cell": {"a": 6.738, "b": 7.568, "c": 11.951, "beta": 123.17}, "sites": [["Ba", "4e", 0.2103, 0.0932, 0.2497], ["P", "4e", 0.1067, 0.6154, 0.061], ["S", "4e", 0.1369, 0.2054, 0.9622], ["S", "4e", 0.283, 0.7023, 0.9784], ["S", "4e", 0.3136, 0.5265, 0.2508]], "relaxed_in": "r²SCAN+rVV10", "starting_structure": "a measured one from the Crystallography Open Database"}, "values": {"host_band_gap_eV": 4.3, "stable_charges": null, "transition_levels": [{"charges": "+1/-1", "above_valence_band_eV": 2.25, "below_conduction_band_eV": 2.05}], "formation_energy_with_fermi_level_at_valence_band_top_eV": {"+3": -0.24, "+2": -0.19, "+1": -0.35, "0": 2.17, "-1": 4.14}, "formation_energy_with_fermi_level_in_mid_gap_eV": 1.8, "growth_for_these_energies": {"favours_the_defect": "most", "chemical_potentials_from_elements_at_0_K_eV": {"P": -1.33}, "in_equilibrium_with": ["elemental S", "solid Ba₃P₂S₈ from the Materials Project"]}, "opposite_growth": {"chemical_potentials_from_elements_at_0_K_eV": {"P": 0.0}, "in_equilibrium_with": ["elemental P"], "adds_to_formation_energy_eV": 1.33}, "capture_of_a_carrier": {"charge_before": 0, "captures": "electron", "zero_phonon_line_eV": 2.32, "relaxation_energy_eV": 0.87, "mean_phonon_energy_meV": 28, "huang_rhys_factor": 31.6, "classical_barrier_to_nonradiative_capture_eV": 0.61, "emission_peak_if_radiative_eV": 1.45, "emission_width_at_300_K_eV": 0.52}}, "ground_state": {"method": "r²SCAN+rVV10", "program": "our DFT code", "energy_above_hull_meV_per_atom": 0, "magnetic_order": "none"}, "notes_on_the_results": {"notes": ["Aligned by the mean electrostatic potential, HSE06's valence-band top lies 0.43 eV below r²SCAN+rVV10's, and its conduction-band bottom 0.29 eV above r²SCAN+rVV10's, whose gap is 3.57 eV with the supercell's settings. Unless it is said below, a deep level stays put while those edges move, so its depth changes by that edge's shift.", "The level (+1/−1) takes more than one electron at once (negative U), and there the charge 0 lies 0.27 eV higher.", "At a charge of +1, one S atom nearby moves 1.8 Å, into the empty site, and then has 2 S at 2.02 Å and 1 P at 2.27 Å. At a charge of −1, one S atom nearby moves 1.3 Å, and then has 1 S at 2.09 Å, while 2 other S atoms move 0.7 to 1.0 Å, and 4 atoms have between them formed 1 P–S bond of 2.07 Å and 1 S–S bond of 2.09 Å. At a charge of −3, its 3 nearest S (at first 2.02 Å away) move by up to 0.4 Å outwards and 0.2 Å inwards, and its nearest P (at first 2.23 Å away) moves about 0.7 Å inwards, and 3 atoms have between them formed 2 P–S bonds of 2.24 Å.", "At a charge of +3 it or the atoms near it can rearrange, but the best such structure that was found misses being stable by 0.11 eV where it comes nearest: one S atom nearby moves 1.8 Å, and then has 2 S at 2.08 Å, while one other S atom moves 1.2 Å towards the site, and 5 atoms have between them formed 3 S–S bonds of 2.08 Å and 1 P–S bond of 2.21 Å.", "At a charge of 0 the defect can capture an electron from the conduction-band bottom, which frees 2.32 eV. The atoms then move, by 7.4 amu^½ Å in mass-weighted distance, and give 0.87 eV to phonons, so the emission peaks at 1.45 eV. Of that relaxation, 0.17 eV is the correction for the cell's size, mostly for the ions' polarisation beyond it. The motion and its forces are only those within the cell. By the forces that set off that motion, the phonons' mean energy is 28 meV, and so the Huang–Rhys factor is 32. That makes the band 0.36 eV wide at half its height in the cold, and 0.52 eV at 300 K. The two states' parabolas cross 0.61 eV up, which is the classical barrier to capture without light. Any error in HSE06's gap passes into these energies. This capture is at the level (0/−1), 1.98 eV above the valence-band top and 2.32 eV below the conduction-band bottom. That isn't among the levels above, since the state at a charge of 0 misses being stable by 0.27 eV where it comes nearest. In that state, with one unpaired electron and 56% of the atoms' spin on one S, one S atom nearby moves 1.7 Å, and then has 1 S at 2.01 Å, while one other S atom moves 1.0 Å, and 4 atoms have between them formed 1 S–S bond of 2.01 Å and 1 P–S bond of 2.08 Å. Stiff modes rule the phonons' mean energy, so the Huang–Rhys factor is a lower bound. The electron is taken from its band's edge, though by this method it first traps itself in this crystal, by 0.58 eV, which would lower the zero-phonon line by as much. In our tests in GaN, this method's emission peaks were 0.15 to 0.9 eV too low.", "At a charge of −3, but for the move of the conduction-band bottom to HSE06's, electrons are bound hardly more deeply than in the perfect crystal, if at all, and may lie on the host. So that charge isn't counted. A separate search, for the crystal's doping limits, found this defect lower, with a formation energy at the valence-band top of 10.78 eV at a charge of −3, 14.85 eV at −4 and 18.97 eV at −5. So which charges are stable isn't settled, nor is any level or energy that this undercuts. Whether a charge more negative than −1 is stable isn't known, since that turns on an energy that this method can't give.", "These numbers aren't settled, and are only for information. The charges that came out stable are +1, −1 and −3. With the Fermi level at the valence-band top, the formation energy came out at 7.85 eV at a charge of −2 and 11.09 eV at −3. Counted from the valence-band top, the runs put the level (−1/−3) at 3.48 eV.", "With the Fermi level less than 0.35 eV above the valence-band top, or less than 0.15 eV below the conduction-band bottom, its energy is below zero, so it would form until it had pushed the Fermi level back.", "At a charge of +1 it has in effect become S on P's site beside a vacancy of S. No barrier to that change was calculated, so a plain vacancy may persist, with other levels. Only the nearest neighbours are listed, so longer bonds may be left out. HSE06 often makes so wide a gap too narrow, by a few tenths of an eV or, in the widest, by over 2 eV, so levels may lie further from one edge or both than is given, and one just inside the true gap may be missed. The edges' error also passes into the formation energies of charged states, and of those with a shallow or localised carrier."]}, "run_times": {"this_property": ["Our DFT code, r²SCAN single point (20 atoms, 24 k-points): 14 s on 4 vCPUs (AMD EPYC).", "Our DFT code, r²SCAN single point (20 atoms, 72 k-points): 11 s on 16 vCPUs (AMD EPYC).", "Our DFT code, r²SCAN single point with band energies, 2 runs (20 atoms, 24 k-points): 9 s (bands at 31 k-points) and 14 s (bands at 52 k-points) on 16 vCPUs (AMD EPYC).", "Our DFT code, r²SCAN single point with band energies (20 atoms, 36 k-points, bands at 4 k-points): 16 s on 4 vCPUs (AMD EPYC).", "Our DFT code, HSE06 single point with band energies (20 atoms, 12 k-points, bands at 5 k-points): 3.0 min on 16 vCPUs (AMD EPYC).", "Our DFT code, r²SCAN DFPT Γ-point phonons, permittivity and Born charges with their ground state (20 atoms, 24 k-points, further k-points of its own for the field's response): 62 s on 16 vCPUs (AMD EPYC).", "pydefect, finite-size charge corrections, 27 runs: 2 to 3 s each on 4 vCPUs (AMD EPYC), summing to 61 s.", "Its runs, timed or not, include those on the perfect crystal, and any on an element, but not those behind its hull of competing phases."]}}